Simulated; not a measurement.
{"formula": "Cr6CN2", "space_group": "P-31m", "property": "dilute substitutional solute", "of": {"solute": "O", "on_the_site_of": "N"}, "method": {"name": "r²SCAN supercell, relaxed in a fixed cell and corrected for its strain", "program": "dft", "known_error": "In pure non-magnetic metals, plain r²SCAN missed 22 measured heats of solution by 0.13 eV on average and up to 0.5, 32 changes of volume by 0.6 Å³ and up to 3.8, with transition metals' the worst, and 18 bindings with a vacancy by 0.07 eV and up to 0.2, and all three heats at saturation were 0.3 to 0.7 eV too high; no compound was checked; no magnet was checked in this functional."}, "notes": ["One atom of O took the place of one of N in an antiferromagnetic supercell of 72 atoms that repeats every 9.7 Å, and the atoms were relaxed in the fixed cell.", "The remaining notes are on the crystal's structure and ground state.", "r²SCAN can give a metal moments that are too large, or that the real one lacks, and can choose the wrong order.", "r²SCAN puts the magnetic metals Cr, Fe and Co too low in energy beside many of their compounds, so this crystal's energy above the hull may be too high."], "caution": "The crystal's structure or ground state is in some doubt; see the notes after the results.", "structure": {"cell": {"a": 4.874, "c": 4.533}, "sites": [["Cr", "6k", 0.338, 0, 0.2461], ["C", "1a", 0, 0, 0], ["N", "2d", "1/3", "2/3", 0.5]], "relaxed_in": "r²SCAN", "starting_structure": "a calculated one, made by putting other elements into a structure from the Materials Project or the Crystallography Open Database and relaxing it with the learned potential PET-OMat"}, "values": {"replaces": "N", "heat_of_solution_from_its_element_eV": -2.91, "chemical_potential_of_the_replaced_atom_for_that_heat_from_its_element_eV": -1.72, "heat_of_solution_at_saturation_eV": 1.15, "change_of_volume_Å3_per_solute_atom": 2.0}, "ground_state": {"method": "r²SCAN", "program": "dft", "energy_above_hull_meV_per_atom": 93, "magnetic_order": "antiferromagnetic"}, "notes_on_the_results": {"notes": ["Its heat of solution on N is −2.91 eV, counted from O₂ molecules, so dissolving it gives off heat. By these energies the host lies above a mixture of other phases, and so can't grow in equilibrium. The conditions that those would set stand in for its growth, with a chemical potential, counted from the element at 0 K, of −1.72 eV for N. At saturation the heat on N is 1.15 eV, with chemical potentials, counted from the elements at 0 K, of −4.06 eV for O and −1.72 eV for N, in equilibrium with elemental Cr, solid CrN from the Materials Project and solid Cr₂O₃ from the Materials Project. The higher the heat at saturation, the less dissolves there. The other elements' sites weren't calculated, and may be cheaper. The host lies 93 meV per atom above its competing phases of other formulas, and is taken as level with them for the chemical potentials, which is a convention: setting them by the host and some of those phases could move a heat by many times that much.", "Relaxing moves the nearest atoms: 6 Cr by 0.04 Å outwards on average. The O stays on the site, and as nearest neighbours has 6 Cr at 2.00 to 2.04 Å. By the cell's stress and the host's bulk modulus, each atom of O would swell the crystal by 2.0 Å³, or 19% of a mean atom's volume. The O itself has next to no moment. The cell has a net moment of 0.26 μB.", "No site between the atoms was calculated. The cell was relaxed again after the O had been pushed 0.3 Å off its place, so that no symmetry could hold it. That gained no more than 0.02 eV. A lower form may still have been missed. Zero-point motion and the entropy of vibrations are left out.", "The remaining notes are on the crystal's structure and ground state.", "A non-collinear magnetic order, of which none was calculated, is likely to be lower.", "In its magnetic order, a distortion strains the crystal by up to 1.0% and shifts atoms by up to 0.10 Å, which is averaged out in the structure that is given."]}, "run_times": {"this_property": ["Choice of a supercell: 2 s on 16 vCPUs (Intel Xeon).", "r²SCAN single point, 4 runs (spin-polarised): from 32 s (18 atoms, 768 k-points) to 8.5 min (72 atoms, 192 k-points) on 16 vCPUs, summing to 11 min.", "r²SCAN relaxation in a fixed cell, 3 runs (72 atoms, 3×3×3 k-mesh, spin-polarised): from 2.2 min (4 steps) to 9.9 min (6 steps) on 16 vCPUs (Intel Xeon), summing to 17 min.", "Together these used 7.4 vCPU-hours.", "Its runs, timed or not, include those on the perfect crystal, but not any shared ones behind its elements' energies and its competing phases."]}}